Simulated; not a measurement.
{"formula": "C9H20LiN3O2S", "space_group": "P-1", "property": "Bader charges", "method": {"name": "r²SCAN+rVV10, with Bader's analysis of the density", "program": "our DFT code", "known_error": "In our tests on over 100 crystals, our DFT code's and VASP's mean charges of an element differed by 0.01 e in the median, and by about 0.3 e at most, in perchlorates, where our DFT code's match a calculation with all the electrons."}, "notes": ["Sites are numbered by element in the order of the structure's list, and are given only where an element's atoms differ by 0.05 e or more.", "A Bader charge is not an oxidation state: in a salt it's usually smaller, and in an alloy it also counts how the atoms share the space.", "Our own script averages the atoms' charges, and gives any maximum of the density on a bond between two like atoms of a non-metal or metalloid to those atoms.", "The remaining notes are on the crystal's structure and ground state.", "In a crystal of molecules, the gap in r²SCAN+rVV10 was typically 35 to 45% narrower than by G₀W₀ in our tests."], "structure": {"cell": {"a": 8.517, "b": 8.586, "c": 10.638, "alpha": 84.73, "beta": 70.01, "gamma": 61.88}, "sites": [["Li", "2i", 0.0206, 0.3205, 0.3358], ["C", "2i", 0.1151, 0.8104, 0.8326], ["C", "2i", 0.1522, 0.9591, 0.2149], ["C", "2i", 0.1774, 0.5237, 0.1345], ["C", "2i", 0.1871, 0.1958, 0.563], ["C", "2i", 0.1893, 0.1796, 0.068], ["C", "2i", 0.2853, 0.1684, 0.6483], ["C", "2i", 0.3357, 0.2036, 0.1028], ["C", "2i", 0.3758, 0.354, 0.2605], ["C", "2i", 0.4205, 0.7364, 0.4501], ["O", "2i", 0.2271, 0.4898, 0.631], ["O", "2i", 0.3691, 0.3123, 0.7993], ["N", "2i", 0.0622, 0.1451, 0.1871], ["N", "2i", 0.0993, 0.2226, 0.492], ["N", "2i", 0.2443, 0.3587, 0.1995], ["H", "2i", 0.0629, 0.9374, 0.3088], ["H", "2i", 0.0715, 0.5356, 0.0936], ["H", "2i", 0.0924, 0.8881, 0.9199], ["H", "2i", 0.1109, 0.6352, 0.2089], ["H", "2i", 0.1045, 0.2997, 0.0284], ["H", "2i", 0.1876, 0.6697, 0.8463], ["H", "2i", 0.1758, 0.8714, 0.1336], ["H", "2i", 0.2061, 0.8392, 0.7438], ["H", "2i", 0.2891, 0.9212, 0.2238], ["H", "2i", 0.2596, 0.0729, -0.0127], ["H", "2i", 0.2949, 0.5305, 0.0524], ["H", "2i", 0.3016, 0.4643, 0.3376], ["H", "2i", 0.3341, 0.0481, 0.6982], ["H", "2i", 0.3217, 0.871, 0.4386], ["H", "2i", 0.3774, 0.6421, 0.4317], ["H", "2i", 0.4142, 0.0871, 0.1494], ["H", "2i", 0.4273, 0.2308, 0.3087], ["H", "2i", 0.4375, 0.2156, 0.0105], ["H", "2i", 0.4304, 0.7262, 0.5502], ["H", "2i", 0.4971, 0.364, 0.1859], ["S", "2i", 0.3511, 0.3185, 0.6678]], "relaxed_in": "r²SCAN+rVV10", "starting_structure": "a measured one from the Crystallography Open Database"}, "values": {"mean_charges_e": {"Li": 0.9, "C": 0.27, "O": -1.42, "N": -1.23, "H": 0.03, "S": 2.62}, "charges_of_unlike_sites_e": {"C1": 0.33, "C2": 0.31, "C3": 0.32, "C4": 0.84, "C5": 0.34, "C6": -0.18, "C7": 0.33, "C8": 0.32, "C9": -0.19, "N1": -1.12, "N2": -1.46, "N3": -1.12, "H1": 0.04, "H2": 0.02, "H3": -0.01, "H4": 0.04, "H5": 0.03, "H6": 0.05, "H7": -0.01, "H8": 0.01, "H9": 0.04, "H10": 0.01, "H11": 0.0, "H12": 0.04, "H13": 0.08, "H14": 0.09, "H15": 0.08, "H16": 0.01, "H17": 0.01, "H18": 0.03, "H19": 0.05, "H20": 0.0}, "mean_basin_volumes_Å3": {"Li": 3.2, "C": 9.4, "O": 18.7, "N": 15.1, "H": 6.9, "S": 6.9}}, "ground_state": {"method": "r²SCAN+rVV10", "program": "our DFT code", "energy_above_hull_meV_per_atom": 196, "magnetic_order": "none"}, "notes_on_the_results": {"notes": ["The remaining notes are on the crystal's structure and ground state.", "Its volume ends 5% smaller than in the measured structure from which it began. The calculation leaves out thermal and zero-point expansion."]}, "run_times": {"this_property": ["Our DFT code, r²SCAN+rVV10 single point with Bader charges (72 atoms, 75 k-points): 46 s on 16 vCPUs (AMD EPYC)."]}}